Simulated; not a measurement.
{"formula": "Zr2Pd2Ga3", "space_group": "C2/m", "property": "plasma frequency and Fermi velocity", "method": {"name": "r²SCAN", "program": "The DFT code and BoltzTraP2 26.3.1", "known_error": "In our tests on 28 metals, its plasma frequencies missed the measured ones by 13% in the median and were mostly too high, most of all in the magnets Fe and FeSn, at 1.7 and 2.6 times the measured."}, "notes": ["BoltzTraP2 interpolated the bands from 1326 irreducible k-points. The sums over the Fermi surface are at 300 K, without spin–orbit coupling. The plasma frequency is Drude's, unscreened. All electrons are taken to have one mean free path λ, which isn't calculated. Correlations that make electrons heavier are left out."], "structure": {"cell": {"a": 9.776, "b": 3.977, "c": 6.698, "beta": 114.03}, "sites": [["Zr", "4i", 0.3614, 0, 0.2289], ["Pd", "4i", 0.1147, 0, 0.427], ["Ga", "2a", 0, 0, 0], ["Ga", "4i", 0.3433, 0, 0.7854]], "relaxed_in": "r²SCAN", "starting_structure": "a calculated one from the Alexandria database"}, "values": {"plasma_frequency_eV": 3.33, "rms_fermi_velocity_1e5_m_per_s": 4.33, "resistivity_times_mean_free_path_1e-16_ohm_m2": 20.5, "lowest_plasma_frequency_eV": 2.65, "highest_plasma_frequency_eV": 3.95, "resistivity_times_mean_free_path_along_best_axis_1e-16_ohm_m2": 15.0, "resistivity_times_mean_free_path_along_worst_axis_1e-16_ohm_m2": 32.2}, "ground_state": {"method": "r²SCAN", "program": "dft", "energy_above_hull_meV_per_atom": 76, "magnetic_order": "none"}, "notes_on_the_results": {"notes": ["The plasma frequency is 3.95 eV along b, 3.27 at 6° from [101] and 2.65 at 17° from [10−1], with a root mean square of 3.33. On their own k-mesh, these sums have 0.38 states per eV and atom at the Fermi level.", "The resistivity times λ is 15.0 × 10⁻¹⁶ Ω m² along b, 20.6 at 7° from [101] and 32.2 at 16° from [10−1], with a harmonic mean of 20.5."]}, "run_times": {"this_property": ["r²SCAN single point with band energies, 5 runs (7 atoms, 400 k-points): from 14 s (bands at 320 k-points) to 43 s (bands at 1,326 k-points) on 16 vCPUs, summing to 1.8 min.", "BoltzTraP2, band interpolation and Boltzmann transport, 3 runs (7 atoms, 4 bands): from 3 s (186 irreducible k-points) to 7 s (1,326 irreducible k-points) on 4 vCPUs (Intel Xeon), summing to 13 s.", "Together these used 30 vCPU-minutes."]}}